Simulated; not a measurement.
{"formula": "Ag5Cu3F12", "space_group": "P-62m", "property": "relaxed structure and formation energy", "method": {"name": "r²SCAN+U (U = 3 eV on Cu)", "program": "dft", "known_error": "On oxides, oxysalts and halides of mono- and divalent Cu in our tests, each left out of the fit of its elements' energies, it missed measured formation enthalpies by 0.02 eV per atom on average. Its competing phases and elements may have used one too. Put on one zero, their energies agreed within 0.13 meV per atom in nine of ten, but about one magnetic run in fifty ended in another state."}, "notes": ["A learned potential took the relaxation's first steps, and DFT finished it. No distortion of lower symmetry was looked for, except any that an order of spins or orbitals brings, so the crystal may be unstable against one.", "The hull is built from a list of measured and predicted phases of these elements, in the same method. Most of those were relaxed by a learned potential and then loosely by DFT, which in a few left the potential's cell as it was.", "The energies of the metals with a U, and of O₂, F₂ and Cl₂, each have a shift that is fitted to measured formation enthalpies.", "A label such as Ag1 counts that element's sites, in the structure's order.", "The formation energy is relative to fcc Ag, Cu's fitted energy and F₂'s fitted energy.", "Our list of phases has no other structure of this formula, so none was compared.", "r²SCAN+U can choose the wrong magnetic order, or give one to a crystal that really has none."], "caution": "Some of these results are doubtful; see the notes after them.", "structure": {"cell": {"a": 9.577, "c": 3.255}, "sites": [["Ag", "2c", "1/3", "2/3", 0], ["Ag", "3f", 0.2682, 0, 0], ["Cu", "3g", 0.655, 0, 0.5], ["F", "3f", 0.5223, 0, 0], ["F", "3f", 0.8076, 0, 0], ["F", "6k", 0.226, 0.782, 0.5]], "relaxed_in": "r²SCAN+U (U = 3 eV on Cu)", "before_relaxation": {"source": "a calculated one from the Alexandria database", "space_group": "P-62m", "cell": {"a": 10.008, "c": 3.211}, "sites": [["Ag", "2c", "1/3", "2/3", 0], ["Ag", "3f", 0.279, 0, 0], ["Cu", "3g", 0.6593, 0, 0.5], ["F", "3f", 0.5292, 0, 0], ["F", "3f", 0.7937, 0, 0], ["F", "6k", 0.2207, 0.7771, 0.5]]}}, "values": {"formation_energy_eV_per_atom": -1.514, "energy_above_hull_meV_per_atom": 13, "band_gap_eV": 0.0, "states_at_fermi_level_per_eV_per_atom": 0.28, "unenhanced_sommerfeld_coefficient_mJ_per_K2_per_mol_of_atoms": 0.67, "density_g_per_cm3": 6.15, "volume_Å3_per_atom": 12.93, "magnetic_order": "ferromagnetic", "kind_of_order_is_decided_in_this_method": false, "net_moment_μB_per_formula_unit": 4.0, "dimensions_of_bonding": 3, "is_polar": false, "nearest_neighbours_Å": {"Cu–F": 1.88, "Ag–F": 2.29}, "neighbours": {"Ag1": "9 F (6 at 2.46 and 3 at 2.77 Å)", "Ag2": "7 F (2 at 2.29, 1 at 2.43 and 4 at 2.52 Å)", "Cu": "6 F (2 at 1.88, 2 at 2.07 and 2 at 2.19 Å) [CuF₆ octahedron, uneven bonds, angles 80 to 104°]", "F1": "2 Cu at 2.07 Å (104° apart) and 3 Ag (1 at 2.43 and 2 at 2.77 Å)", "F2": "2 Cu at 2.19 Å and 2 Ag at 2.29 Å", "F3": "1 Cu at 1.88 Å and 4 Ag (2 at 2.46 and 2 at 2.52 Å)"}, "shortest_distances_of_other_pairs_Å": {"Ag–Ag": 3.26, "Cu–Cu": 3.26, "Ag–Cu": 3.42}, "lowest_mixture_of_other_formulas": [{"formula": "Ag2CuF4", "space_group": "P2_1/c", "share_of_atoms": 0.7, "formation_energy_eV_per_atom": -1.491, "structure_is_from": "our own calculations"}, {"formula": "AgF2", "space_group": "Pbca", "share_of_atoms": 0.15, "formation_energy_eV_per_atom": -1.342, "structure_is_from": "the Materials Project"}, {"formula": "CuF2", "space_group": "P2_1/c", "share_of_atoms": 0.15, "formation_energy_eV_per_atom": -1.878, "structure_is_from": "the Materials Project"}], "energy_above_that_mixture_meV_per_atom": 13}, "notes_on_the_results": {"notes": ["The states at the Fermi level are averaged over about 0.1 eV. Its bands overlap so little that this average may be what gives it most of them, so they and the Sommerfeld coefficient are only rough.", "The magnetic order is undecided, since the lowest states are too close to rank with confidence.", "Occupations of the d shells' natural orbitals, out of 1 for each spin, with U = 3 eV on Cu: Cu, majority 1.00 × 4, 0.99 and minority 1.00 × 4, 0.20.", "The electrons with a U may settle in several states, and this is the lowest that a search found in this cell.", "It has no gap, as the valence and conduction bands overlap, by at least 0.05 eV.", "The crystal comes out as a metal with its U, which suits insulators: a U favours moments, and an order of charges or orbitals that would open a gap can be missed."]}, "run_times": {"relaxation_and_ground_state": ["The learned potential PET-MAD, first guess at the structure, which DFT may not use (20 atoms): 10 s on 4 vCPUs (Intel Xeon).", "r²SCAN+U single point, 9 runs (20 atoms): from 21 s (24 k-points, spin-polarised, light settings) to 64 s (160 k-points, spin-polarised, light settings) on 4 vCPUs (AMD EPYC), summing to 6.8 min.", "r²SCAN+U single point, 12 runs (spin-polarised): from 28 s (20 atoms, 160 k-points, light settings) to 4.7 min (40 atoms, 270 k-points) on 16 vCPUs (AMD EPYC), summing to 17 min.", "r²SCAN+U search for the lowest filling of the orbitals, 2 runs (20 atoms, 20 k-points, spin-polarised, light settings): 36 to 39 s each on 4 vCPUs (AMD EPYC).", "r²SCAN+U relaxation (20 atoms, 192 k-points, spin-polarised, 8 steps): 79 s on 16 vCPUs (AMD EPYC).", "r²SCAN+U single point with band energies, 4 runs (20 atoms, 540 k-points, spin-polarised): from 43 s (bands at 1 k-point) to 1.9 min (bands at 281 k-points) on 16 vCPUs (AMD EPYC), summing to 4.8 min.", "Together these used 6.6 vCPU-hours."]}}